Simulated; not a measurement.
{"formula": "CoPd2Te2", "space_group": "Ibam", "property": "core-level shift in X-ray photoemission", "of": {"line": "Pd 3d", "reference": "palladium, in space group 225"}, "method": {"name": "r²SCAN without spin–orbit coupling, with a core electron lifted to the Fermi level on one atom in a supercell of 80 atoms, and the valence electrons relaxed (ΔSCF). Our own script subtracts the reference crystal's result", "program": "VASP 6.6.1", "known_error": "Our only tests on magnets were ten lines of Fe, Co, Ni, NiO, Co₃Sn₂S₂, CuBi₂O₄ and VN (to which r²SCAN gives moments), of which divalent Cu's lay 1.5 eV below the measured one, and the others from 0.7 below to 0.4 above, while in ionic oxides without moments most lines were about 1 eV too high."}, "notes": ["A positive shift is a higher binding energy than the reference's. The initial-state part is from the level's depth in the ground state, and the screening part is positive where the hole is screened less well than in the reference. Satellites, vibrations and surfaces are left out.", "The level's depth is from the crystal's own cell, and the screening part from two runs of the supercell with the same settings, with the hole and without. There the hole's atom is a species of its own, and the others may have softer PAW files.", "The reference was calculated at its measured structure.", "The remaining notes are on the crystal's structure and ground state.", "r²SCAN puts the magnetic metals Cr, Fe and Co too low in energy beside many of their compounds, so this crystal's energy above the hull may be too high."], "caution": "The crystal's structure or ground state is in some doubt; see the notes after the results.", "structure": {"cell": {"a": 6.307, "b": 11.152, "c": 5.219}, "sites": [["Co", "4a", 0, 0, 0.25], ["Pd", "8j", 0.1319, 0.3935, 0], ["Te", "8j", 0.2163, 0.1422, 0]], "relaxed_in": "r²SCAN", "starting_structure": "a calculated one from the Materials Project"}, "values": {"binding_energy_from_the_fermi_level_eV": 336.15, "binding_energy_shift_eV": 1.07, "initial_state_part_eV": 0.53, "screening_part_eV": 0.54, "counted_from": "the Fermi level", "reference_counted_from": "the Fermi level"}, "ground_state": {"method": "r²SCAN", "program": "our DFT code", "energy_above_hull_meV_per_atom": 72, "magnetic_order": "antiferromagnetic", "kind_of_order_is_decided_in_this_method": false}, "notes_on_the_results": {"notes": ["The spins were started in the crystal's antiferromagnetic order. The reference, palladium, is calculated with no moments allowed, so any shift includes what the moments themselves do.", "The remaining notes are on the crystal's structure and ground state.", "The magnetic order is undecided, since the lowest states are too close to rank with confidence. DFT often gives a metal weak moments that the real one lacks, so this one's may not be real."]}, "run_times": {"this_property": ["VASP, r²SCAN ground state with its core levels, 2 runs: 15 s (1 atom, 24×24×24 k-mesh) and 86 min (20 atoms, 252 k-points, spin-polarised) on 16 vCPUs.", "VASP, r²SCAN ΔSCF core-level binding energy from a ground state and a core-hole run, 2 runs: 4.9 min (27 atoms, 4×4×4 k-mesh) and 2.4 h (80 atoms, 3×3×3 k-mesh, spin-polarised) on 16 vCPUs (AMD EPYC).", "Together these used 63 vCPU-hours.", "Its runs, timed or not, include those on its reference."]}}